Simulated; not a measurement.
{"step": "H2* + F* → HF* + H*", "face": "hexagonal MoSi₂(10-11)", "about": "Part of a network of reactions for the thermal atomic layer deposition of MoSi2 on itself. The slab was cut from the crystal at rev-vdW-DF2's lattice (a = 4.612, c = 6.600 Å), and is 6.8 Å thick, with its lowest 45% of atoms held and Si outermost. In rev-vdW-DF2 it had the lowest surface energy, by only 0.7%, of 24 endings of 6 low-index faces that aren't polar, each in its smallest cell, at chemical potentials midway between those of the film's equilibria with its two neighbouring solids. In rev-vdW-DF2's tests of this slab with Cl, CO and an adatom, a finer k-mesh than the energies' moved an energy of adsorption by up to 0.02 eV (1.5%), a wider cell (where the site was the same) by 0.02 eV (1.3%), and more held layers by 0.03 eV (2.0%), where the percentages are of those energies' mean size. The solid MoSi2 of a cycle's reactions is the usual form, against which this one's static energy is +0.028 eV an atom in rev-vdW-DF2. The film is taken to be this form of the crystal, though it may grow in another, or be amorphous.", "method": "Plane-wave PAW DFT in our DFT code. rev-vdW-DF2 made the structures and vibrations, from starts that learned potentials proposed, and r²SCAN+rVV10, optB88-vdW and RPBE are single points on those structures. optB88-vdW is close kin to rev-vdW-DF2, so their agreement shows little, and RPBE has no dispersion, so it binds large fragments too weakly. A star marks what is adsorbed. Each fragment is alone in its cell on a clean face, where a film that grows is crowded and rough. Energies are electronic, with no zero-point energy unless they say so. The slab is Mo18Si42, with its lowest 27 atoms held, in a cell of 1.07 nm² by 22.5 Å, with a dipole correction. Its k-mesh is 2×2 shifted for structures and 3×3 for energies, which are extrapolated from a Gaussian smearing of 0.2 eV. Each energy had a search for lower electronic states. rev-vdW-DF2's also tested for a magnet, and the other methods have spin only where it found one. Wavenumbers are with the slab held still, so by the reduced mass the stretch of a bond to one of its atoms is too low, by up to about half where that atom is much the lighter. Reactants and products are each at their lowest found, and apart, from runs that aren't among those timed here. For a metal complex that any cycle doses, a whole silane, H2, O2, O3 and N2O, that is only among the forms in which it lands from the gas. Atoms count as bonded within 1.22 times the sum of their covalent radii plus 0.1 Å, and hollows of different stacking aren't told apart.", "search": "The learned potential PET-MAD began 18 scans and 40 guesses with the bonds half made, and refined the lowest, which it also tried at 24 other places. Another learned potential climbed from 32 copies of the lowest tops. DFT tried 4 of the lowest paths, and a lower one may exist. Moves between sites and conformers are taken to be faster than the step. One calculator jumped between all these structures, which is the likely cause of any warning on its trajectory's energy.", "known_errors": ["Against 15 barriers of small molecules on Ru, Rh, Ir and NiAl, derived from measurements (three are those of functionals that match molecular beams, one of them RPBE), the mean absolute error was 0.41 eV (46% of the mean size) in rev-vdW-DF2, 0.50 (55%) in r²SCAN+rVV10, 0.35 (39%) in optB88-vdW and 0.16 (18%) in RPBE. On average rev-vdW-DF2 put the 7 from the gas 0.56 eV (77%) too low, the 5 splittings on the surface 0.29 eV (31%) too low and the 3 recombinations 0.28 eV (22%) too high. In rev-vdW-DF2, 29 differences between them of over 0.2 eV (0.87 on average) were 58% off, and 86% had the right sign. So rev-vdW-DF2 missed our pass mark (0.2 eV and 25%, with differences under 50% off and 85% right in sign). RPBE met it. Trends between faces are barely tested. No measured case had a halogen, a precursor or a large ligand, or was on Mo or a silicide.", "A random 162 steps were searched again on PET-MAD alone, about three times as hard and from another seed. In rev-vdW-DF2 its top was over 0.1 eV lower (about 14% of a typical barrier) in 24, and that much higher in 11. Only 10 of the lower ones were converged saddles that lead to the products, and those were at most 0.5 eV lower.", "As a test of the program alone, VASP made r²SCAN+rVV10 single points on the same structures for 1099 steps of smaller fragments without spin. Its barriers differed from our DFT code's by a mean 0.004 eV (0.6% of their mean size), and by at most 0.03."], "outcome": "The top is a saddle that was converged on DFT's forces, with a negative curvature along its mode. DFT relaxations from its two sides gave the structures before and after it. Those could stop at 0.05 eV/Å, so either may be a shelf and no true minimum. It's the highest point of a path of several stages, not all of which DFT followed.", "top_above_the_reactants_eV": {"rev-vdW-DF2": 1.33, "r²SCAN+rVV10": 1.32, "optB88-vdW": 1.44, "RPBE": 1.54, "range": "0.22 eV, 16% of their mean size (0.12 eV without RPBE)"}, "reaction_energy_eV": {"rev-vdW-DF2": 0.61, "r²SCAN+rVV10": 0.58, "optB88-vdW": 0.7, "RPBE": 0.58, "range": "0.12 eV, 19% of their mean size (0.12 eV without RPBE)", "signs": "agree"}, "rates": {"about": "By transition-state theory, at kT/h over the highest in free energy of the top and the two sides, with no tunnelling, diffusion or count of equivalent paths. Where two fragments meet, a constant is per site, and is to be multiplied by both coverages. The adsorbate's atoms vibrate harmonically on a rigid slab, with imaginary modes and those under 50 cm⁻¹ raised to that, which understates the entropy of what is loosely bound.", "°C": [200, 300, 400], "forward": {"rev-vdW-DF2_zero_point_change_to_the_top_eV": -0.01, "rev-vdW-DF2_prefactor_over_the_top_at_300_°C_per_s": "9.3e+09", "log10_rate_constant_per_s": {"rev-vdW-DF2": [-3.8, -1.6, 0.0], "r²SCAN+rVV10": [-3.8, -1.5, 0.1], "optB88-vdW": [-5.1, -2.6, -0.9], "RPBE": [-6.1, -3.4, -1.5], "range": [2.3, 1.9, 1.6], "range_without_RPBE": [1.3, 1.1, 1.0]}}, "backward": {"rev-vdW-DF2_zero_point_change_to_the_top_eV": -0.12, "rev-vdW-DF2_prefactor_over_the_top_at_300_°C_per_s": "2.2e+11", "log10_rate_constant_per_s": {"rev-vdW-DF2": [5.0, 6.1, 6.9], "r²SCAN+rVV10": [4.8, 5.9, 6.7], "optB88-vdW": [4.8, 5.9, 6.7], "RPBE": [2.5, 4.0, 5.1], "range": [2.5, 2.1, 1.8], "range_without_RPBE": [0.2, 0.2, 0.2]}}}, "in_rev-vdW-DF2": {"apart": {"H2*": "no bond to the slab", "F*": "F to 1 Si", "HF*": "no bond to the slab", "H*": "H to 1 Mo and 1 Si"}, "along_the_path": {"before": {"eV_against_the_top_on_the_structures_mesh": -1.39, "parting_H1–H2_Å": 0.85, "forming_H2–F3_Å": 2.92, "bonded": "H to 1 Mo (×2); F to 1 Si"}, "top": {"eV_against_the_top_on_the_structures_mesh": 0.0, "parting_H1–H2_Å": 1.1, "forming_H2–F3_Å": 1.17, "bonded": "H to 1 Mo; F to 1 Si"}, "after": {"eV_against_the_top_on_the_structures_mesh": -0.69, "parting_H1–H2_Å": 2.65, "forming_H2–F3_Å": 0.95, "bonded": "H to 1 Mo and 1 Si"}}, "at_the_top": {"bonds_to_the_slab_Å": {"H1–Mo(s)": [2.01], "F3–Si(s)": [1.95]}, "own_bonds_Å": {"H2–F3": 1.17}, "bader_charge_e": -0.7, "bader_charges_e": {"H1": -0.42, "H2": 0.5, "F3": -0.78}, "work_function_eV": {"clean": 5.07, "with_it": 4.95}, "d_band_centre_of_the_bonded_atoms_when_clean_eV": -0.1, "largest_move_of_a_slab_atom_Å": 0.73, "wavenumbers_cm-1": "881i 121 201 339 557 716 951 1126 1382", "structure_Å": "H1 0.00 0.00 0.38; H2 0.39 -0.99 0.67; F3 0.54 -2.10 1.01; Mo(s) 0.79 0.99 -1.18; Si(s) 0.06 -3.08 -0.61"}}, "run_times": ["a search for a fragment's poses with the learned potential PET-MAD (62 atoms): 110 s on 16 vCPUs (AMD EPYC).", "a search for a step's saddles with the learned potential PET-MAD (63 atoms): 2,108 s on 16 vCPUs (Intel Xeon).", "rev-vdW-DF2 search for a saddle and its ends in our DFT code, with the learned potential PET-MAD choosing the steps, 2 runs (63 atoms): 288 to 514 s each on 16 vCPUs (AMD EPYC, Intel Xeon).", "rev-vdW-DF2 relaxation of a slab in our DFT code (60 atoms): 35 s on 16 vCPUs (Intel Xeon).", "rev-vdW-DF2 single point on a slab in our DFT code, with a search for lower electronic states, 3 runs (60 to 63 atoms): 17 to 255 s each on 16 vCPUs (AMD EPYC, Intel Xeon).", "r²SCAN+rVV10 single point on a slab in our DFT code, with a search for lower electronic states, 2 runs (60 to 63 atoms): 61 to 178 s each on 16 vCPUs (AMD EPYC, Intel Xeon).", "optB88-vdW single point on a slab in our DFT code, with a search for lower electronic states, 2 runs (60 to 63 atoms): 33 to 101 s each on 16 vCPUs (Intel Xeon).", "RPBE single point on a slab in our DFT code, with a search for lower electronic states, 2 runs (60 to 63 atoms): 29 to 34 s each on 16 vCPUs (Intel Xeon).", "searches for saddles and their ends with a learned potential, and not DFT (63 atoms): 30 s on one shared H100.", "rev-vdW-DF2 force constants of an adsorbate by finite differences in our DFT code (63 atoms): 113 s on 16 vCPUs (AMD EPYC)."]}